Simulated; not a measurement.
{"formula": "Fe3AlGe", "space_group": "R-3m", "property": "surface energy and work function", "of": {"face": "(1 0 -1 1)", "termination": "FeAl, with Ge at 0.95 Å beneath it as cut"}, "method": {"name": "r²SCAN on a slab", "program": "dft", "known_error": "In our r²SCAN tests on four faces of Fe and Ni, work functions were 0.25 to 1.0 eV too low, and Fe's mean surface energy matched measurement; other magnets' are untested."}, "notes": ["The slab was started in the crystal's magnetic order, and no other was tried at the face.", "The surface stress is rough: in our test on one face of a metal, it went from 0.8 to 1.9 N/m with the mesh and the thickness.", "The moments are sizes, for each element's outermost atoms, however deep those lie. Each is within a sphere whose radius is about 0.4 of its atom's shortest bond, so a change in that bond at the face changes the value by that alone.", "The cut breaks 18.6 Fe–Al (2.52 to 2.62 Å), 12.4 Fe–Fe (2.53 Å) and 6.2 Fe–Ge (2.47 Å) bonds per nm², for the two new faces together.", "The slab is bare and stoichiometric. A learned potential (PET-OMat) chose its cut and starting positions, from which r²SCAN relaxed it. A reconstruction may have been missed, and no other thickness was tried.", "The remaining notes are on the crystal's structure and ground state.", "r²SCAN puts the magnetic metals Cr, Fe and Co too low in energy beside many of their compounds, so one that has been made can seem unstable, most of all where that element is among its competing phases.", "r²SCAN can give a metal moments that are too large, or that the real one lacks, and can choose the wrong order."], "structure": {"cell": {"a": 5.037, "c": 18.687}, "sites": [["Fe", "18h", 0.1659, 0.8341, 0.4417], ["Al", "6c", 0, 0, 0.1086], ["Ge", "6c", 0, 0, 0.3317]], "relaxed_in": "r²SCAN", "starting_structure": "a calculated one from the Alexandria database", "slab": {"atoms": 60, "thickness_A": 12.7, "surface_cell": {"a": 5.04, "b": 12.79, "gamma": 90.0}}}, "values": {"surface_energy_J_per_m2": 1.8, "work_function_eV": 4.51, "tensile_surface_stress_averaged_over_directions_N_per_m": -2.5, "outer_atoms_move_out_from_slab_middle_A": {"Fe": -0.44, "Al": -0.26}, "moment_within_spheres_of_topmost_atoms_μB": {"Fe": 2.7}, "their_moment_within_spheres_in_the_crystal_μB": {"Fe": 2.42}}, "ground_state": {"method": "r²SCAN", "program": "dft", "energy_above_hull_meV_per_atom": 86, "magnetic_order": "antiferromagnetic"}, "run_times": {"this_property": ["The learned potential PET-OMat, first guess at the structure, which DFT may not use (20 atoms): 11 s on 4 vCPUs (AMD EPYC).", "The learned potential PET-OMat, screening and relaxations of candidate slabs, 4 runs: from 35 s (at most 96 atoms, 1 face) to 86 s (at most 107 atoms, 4 faces) on 16 vCPUs, summing to 4.3 min.", "r²SCAN relaxation in a fixed cell, 4 runs (spin-polarised, cell with vacuum): from 25 s (20 atoms, 64 k-points, 4 steps) to 8.4 min (40 atoms, 40 k-points, 13 steps) on 16 vCPUs (AMD EPYC), summing to 14 min.", "r²SCAN single point, 8 runs (spin-polarised): from 24 s (20 atoms, 121 k-points, cell with vacuum) to 4.5 min (40 atoms, 462 k-points) on 16 vCPUs (AMD EPYC), summing to 18 min.", "Together these used 9.7 vCPU-hours.", "These runs were for 4 cuts of its faces together."]}}